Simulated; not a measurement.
{"step": "SiH3Br* → SiH2Br* + H*", "face": "HfSi(210)", "about": "Part of a network of reactions for the thermal atomic layer deposition of HfSi on itself. The slab was cut from the crystal at rev-vdW-DF2's lattice (a = 6.878, b = 3.778, c = 5.234 Å), and is 6.0 Å thick, with its lowest 42% of atoms held and Si outermost. In rev-vdW-DF2 it had the lowest surface energy of 39 endings of 9 low-index faces that aren't polar, each in its smallest cell, at chemical potentials midway between those of the film's equilibria with its two neighbouring solids. In rev-vdW-DF2's tests of this slab with Cl, CO and an adatom, a finer k-mesh than the energies' moved an energy of adsorption by up to 0.004 eV (0.2%), a wider cell (where the site was the same) by 0.009 eV (0.5%), and more held layers by 0.07 eV (4.1%), where the percentages are of those energies' mean size.", "method": "Plane-wave PAW DFT in our DFT code. rev-vdW-DF2 made the structures and vibrations, from starts that learned potentials proposed, and r²SCAN+rVV10, optB88-vdW and RPBE are single points on those structures. optB88-vdW is close kin to rev-vdW-DF2, so their agreement shows little, and RPBE has no dispersion, so it binds large fragments too weakly. A star marks what is adsorbed. Each fragment is alone in its cell on a clean face, where a film that grows is crowded and rough. Energies are electronic, with no zero-point energy unless they say so. The slab is Hf24Si24, with its lowest 20 atoms held, in a cell of 1.07 nm² by 22.5 Å, with a dipole correction. Its k-mesh is 2×2 shifted for structures and 3×3 for energies, which are extrapolated from a Gaussian smearing of 0.2 eV. Each energy had a search for lower electronic states. rev-vdW-DF2's also tested for a magnet, and the other methods have spin only where it found one. Wavenumbers are with the slab held still, so by the reduced mass the stretch of a bond to one of its atoms is too low, by up to about half where that atom is much the lighter. Reactants and products are each at their lowest found, and apart, from runs that aren't among those timed here. For a metal complex that any cycle doses, a whole silane, H2, O2, O3 and N2O, that is only among the forms in which it lands from the gas. Free molecules and solids were relaxed in rev-vdW-DF2 too, in cells and meshes of their own, and each method has one cutoff for them and the slab. Atoms count as bonded within 1.22 times the sum of their covalent radii plus 0.1 Å, and hollows of different stacking aren't told apart.", "search": "The learned potential PET-MAD began 18 scans and 40 guesses with the bonds half made, and refined the lowest, which it also tried at 24 other places. Another learned potential climbed from 32 copies of the lowest tops. DFT tried 4 of the lowest paths, and a lower one may exist. Moves between sites and conformers are taken to be faster than the step. One calculator jumped between all these structures, which is the likely cause of any warning on its trajectory's energy.", "known_errors": ["Against 15 barriers of small molecules on Ru, Rh, Ir and NiAl, derived from measurements (three are those of functionals that match molecular beams, one of them RPBE), the mean absolute error was 0.41 eV (46% of the mean size) in rev-vdW-DF2, 0.50 (55%) in r²SCAN+rVV10, 0.35 (39%) in optB88-vdW and 0.16 (18%) in RPBE. On average rev-vdW-DF2 put the 7 from the gas 0.56 eV (77%) too low, the 5 splittings on the surface 0.29 eV (31%) too low and the 3 recombinations 0.28 eV (22%) too high. In rev-vdW-DF2, 29 differences between them of over 0.2 eV (0.87 on average) were 58% off, and 86% had the right sign. So rev-vdW-DF2 missed our pass mark (0.2 eV and 25%, with differences under 50% off and 85% right in sign). RPBE met it. Trends between faces are barely tested. No measured case had a halogen, a precursor or a large ligand, or was on Mo or a silicide.", "A random 162 steps were searched again on PET-MAD alone, about three times as hard and from another seed. In rev-vdW-DF2 its top was over 0.1 eV lower (about 14% of a typical barrier) in 24, and that much higher in 11. Only 10 of the lower ones were converged saddles that lead to the products, and those were at most 0.5 eV lower.", "As a test of the program alone, VASP made r²SCAN+rVV10 single points on the same structures for 1099 steps of smaller fragments without spin. Its barriers differed from our DFT code's by a mean 0.004 eV (0.6% of their mean size), and by at most 0.03."], "outcome": "The top is a saddle that was converged on DFT's forces, with a negative curvature along its mode. DFT relaxations from its two sides gave the structures before and after it. Those could stop at 0.05 eV/Å, so either may be a shelf and no true minimum.", "top_above_the_reactants_eV": {"r²SCAN+rVV10": 0.4, "optB88-vdW": 0.32, "RPBE": 0.31}, "top_above_the_free_molecule_eV": {"rev-vdW-DF2": -1.41, "r²SCAN+rVV10": -1.44, "optB88-vdW": -1.35, "RPBE": -0.51, "range": "0.93 eV, 79% of their mean size (0.09 eV without RPBE)", "signs": "agree"}, "reaction_energy_eV": {"rev-vdW-DF2": 0.03, "r²SCAN+rVV10": 0.09, "optB88-vdW": 0.02, "RPBE": 0.06, "range": "0.07 eV, of values near zero (0.07 eV without RPBE)", "signs": "too near zero to tell"}, "rates": {"about": "By transition-state theory, at kT/h over the highest in free energy of the top and the two sides, with no tunnelling, diffusion or count of equivalent paths. Where two fragments meet, a constant is per site, and is to be multiplied by both coverages. The adsorbate's atoms vibrate harmonically on a rigid slab, with imaginary modes and those under 50 cm⁻¹ raised to that, which understates the entropy of what is loosely bound.", "°C": [200, 300, 400], "forward": {"rev-vdW-DF2_zero_point_change_to_the_top_eV": -0.07, "rev-vdW-DF2_prefactor_over_the_top_at_300_°C_per_s": "1.1e+13", "log10_rate_constant_per_s": {"rev-vdW-DF2": [10.0, 10.6, 11.0], "r²SCAN+rVV10": [9.4, 10.1, 10.6], "optB88-vdW": [10.3, 10.8, 11.2], "RPBE": [10.4, 11.0, 11.3], "range": [1.0, 0.9, 0.7], "range_without_RPBE": [0.9, 0.7, 0.6]}}, "backward": {"rev-vdW-DF2_zero_point_change_to_the_top_eV": -0.03, "rev-vdW-DF2_prefactor_over_the_top_at_300_°C_per_s": "8.0e+12", "log10_rate_constant_per_s": {"rev-vdW-DF2": [9.7, 10.3, 10.7], "r²SCAN+rVV10": [9.8, 10.4, 10.8], "optB88-vdW": [9.8, 10.4, 10.8], "RPBE": [10.4, 10.9, 11.3], "range": [0.7, 0.6, 0.6], "range_without_RPBE": [0.1, 0.1, 0.1]}}, "from_the_gas": {"about": "Of an ideal gas that is trapped at every collision, and then either leaves or takes this step, on 15 sites a nm².", "collisions_per_site_and_s_at_10_Pa": [7700.0, 7000.0, 6400.0], "log10_chance_per_collision": {"rev-vdW-DF2": [0.0, 0.0, 0.0], "r²SCAN+rVV10": [0.0, 0.0, 0.0], "optB88-vdW": [0.0, 0.0, 0.0], "RPBE": [0.0, 0.0, -0.1], "range": [0.0, 0.0, 0.1], "range_without_RPBE": [0.0, 0.0, 0.0]}}}, "in_rev-vdW-DF2": {"apart": {"SiH3Br*": "Si to 2 Hf and 1 Si; H to 1 Hf (×2); Br to 1 Hf", "H*": "H to 2 Hf", "SiH2Br*": "Si to 2 Hf; H to 1 Hf; Br to 1 Hf"}, "along_the_path": {"before": {"eV_against_the_top_on_the_structures_mesh": -0.13, "parting_Si1–H2_Å": 1.62, "bonded": "Si to 2 Hf; H to 1 Hf; Br to 1 Hf"}, "top": {"eV_against_the_top_on_the_structures_mesh": 0.0, "parting_Si1–H2_Å": 2.02, "bonded": "Si to 2 Hf; H to 1 Hf; Br to 1 Hf"}, "after": {"eV_against_the_top_on_the_structures_mesh": -0.36, "parting_Si1–H2_Å": 2.82, "bonded": "Si to 2 Hf; H to 2 Hf; H to 1 Hf; Br to 1 Hf"}}, "at_the_top": {"bonds_to_the_slab_Å": {"Si1–Hf(s)": [2.68, 3.24], "H2–Hf(s)": [1.98], "Br5–Hf(s)": [2.67]}, "own_bonds_Å": {"Si1–H3": 1.5, "Si1–H4": 1.51, "Si1–Br5": 2.52}, "bader_charge_e": -0.89, "bader_charges_e": {"Si1": 1.45, "H2": -0.46, "H3": -0.64, "H4": -0.64, "Br5": -0.59}, "work_function_eV": {"clean": 4.4, "with_it": 4.57}, "d_band_centre_of_the_bonded_atoms_when_clean_eV": 1.42, "largest_move_of_a_slab_atom_Å": 0.21, "wavenumbers_cm-1": "397i 43 72 124 143 211 276 426 547 651 719 895 1319 2050 2111", "structure_Å": "Si1 0.00 0.00 1.76; H2 0.92 1.50 0.76; H3 1.23 -0.13 2.60; H4 -1.04 0.66 2.62; Br5 -0.84 -2.29 2.42; Hf(s) 0.02 0.72 -0.82; Hf(s) -0.65 -2.47 -0.23"}}, "doubts": ["Some of these results are doubtful; see the notes after them."], "notes_on_the_results": {"doubts": ["On PET-MAD the molecule broke as it landed in 11 of 40 tries, so it probably also has a faster way to split than this one."]}, "run_times": ["a search for a fragment's poses with the learned potential PET-MAD (53 atoms): 265 s on 16 vCPUs (Intel Xeon).", "a search for a step's saddles with the learned potential PET-MAD (53 atoms): 324 s on 16 vCPUs (Intel Xeon).", "rev-vdW-DF2 search for a saddle and its ends in our DFT code, with the learned potential PET-MAD choosing the steps, 2 runs (53 atoms): 310 to 587 s each on 16 vCPUs (AMD EPYC).", "rev-vdW-DF2 relaxation of a slab in our DFT code (48 atoms): 69 s on 16 vCPUs (Intel Xeon).", "rev-vdW-DF2 single point on a slab in our DFT code, with a search for lower electronic states, 3 runs (48 to 53 atoms): 25 to 268 s each on 16 vCPUs (AMD EPYC, Intel Xeon).", "r²SCAN+rVV10 single point on a slab in our DFT code, with a search for lower electronic states, 2 runs (48 to 53 atoms): 90 to 268 s each on 16 vCPUs (AMD EPYC, Intel Xeon).", "optB88-vdW single point on a slab in our DFT code, with a search for lower electronic states, 2 runs (48 to 53 atoms): 50 to 143 s each on 16 vCPUs (AMD EPYC, Intel Xeon).", "RPBE single point on a slab in our DFT code, with a search for lower electronic states, 2 runs (48 to 53 atoms): 24 to 35 s each on 16 vCPUs (AMD EPYC).", "searches for saddles and their ends with a learned potential, and not DFT (53 atoms): 16 s on one shared H100.", "rev-vdW-DF2 force constants of an adsorbate by finite differences in our DFT code (53 atoms): 974 s on 16 vCPUs (Intel Xeon)."]}